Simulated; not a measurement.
{"formula": "Y2IrGe2", "space_group": "P4/mbm", "property": "electric field gradients and quadrupole couplings", "method": {"name": "r²SCAN", "program": "dft", "known_error": "These runs use's own PAW data, which differ from the ground state's."}, "notes": ["The gradients are for atoms at rest. Vzz is the tensor's principal value of largest size. A coupling is the size of eQVzz/h, for the isotope's tabulated quadrupole moment Q (Stone, IAEA, INDC(NDS)-0833, 2021).", "Spin–orbit coupling is left out, which can move the gradients at and beside Ir. In our tests it moved some heavy elements' by next to nothing, and Bi's in Bi₂Se₃ by over half."], "caution": "Some of these results are doubtful; see the notes after them.", "values": {"sites": {"Y": {"Vzz_1e21_V_per_m2": -0.97, "asymmetry": 0.83}, "Ir": {"Vzz_1e21_V_per_m2": -1.52, "asymmetry": 0.0, "Vzz_axis": "along c", "isotope": "191Ir", "quadrupole_coupling_size_MHz": 30.0, "highest_NQR_line_MHz": 15.0}, "Ge": {"Vzz_1e21_V_per_m2": 8.23, "asymmetry": 0.95, "isotope": "73Ge", "quadrupole_coupling_size_MHz": 39.0, "highest_NQR_line_MHz": 6.0}}}, "structure": {"cell": {"a": 6.665, "c": 4.446}, "sites": [["Y", "4g", 0.1749, 0.6749, 0], ["Ir", "2b", 0, 0, 0.5], ["Ge", "4h", 0.3642, 0.8642, 0.5]], "relaxed_in": "r²SCAN", "starting_structure": "a calculated one from the Open Quantum Materials Database"}, "ground_state": {"method": "r²SCAN", "program": "dft", "energy_above_hull_meV_per_atom": 49, "magnetic_order": "none"}, "notes_on_the_results": {"notes": ["At Ir, a coarser mesh of k-points changes the gradient by 13%.", "By Löwdin's projections in the DFT code, Ir's d orbitals hold 8.07 electrons, and dxy + dx²−y² − (dxz + dyz)/2 − dz² is −0.33, with z along the axis of Vzz. These counts move charge from anions to cations, so they compare only between sites with like neighbours, and to about 0.03 electron. A positive imbalance makes Vzz more positive, but uneven p orbitals, which aren't counted, often outweigh it.", "The gradient at Ir is less sure than the known error says.", "At Y and Ge, a coarser mesh of k-points may change the gradient by up to a quarter, or by 0.04 × 10²¹ V/m² where it is small.", "Where the asymmetry is near 1, Vzz's sign and axis say little.", "The remaining notes are on the crystal's structure and ground state.", "The crystal lies 49 meV per atom above another structure of this formula, one from Alexandria in space group C2/m."]}, "run_times": {"this_property": ["r²SCAN single point with electric field gradients (10 atoms, 1,944 k-points): 58 s on 4 vCPUs (Intel Xeon).", "r²SCAN single point with electric field gradients on a coarser k-mesh as a check (10 atoms, 980 k-points): 43 s on 4 vCPUs (Intel Xeon).", "r²SCAN single point (10 atoms, 432 k-points): 45 s on 4 vCPUs (Intel Xeon).", "Together these used 9.7 vCPU-minutes."]}}